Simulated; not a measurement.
{"formula": "Ti3VSn2N2", "space_group": "P3m1", "property": "orbital make-up of the electronic states", "method": {"name": "r²SCAN, with Löwdin's projections of the states", "program": "our DFT code", "known_error": "In our tests on 61 crystals, our DFT code and VASP agreed within 0.05 eV on a centre and 1 point on a share nine times in ten, but another choice of orbitals often changes a share by 10 to 60% of itself, and typically moves a centre by 0.1 eV, or by 0.3 for an early metal's d and 0.7 for a metal's p."}, "notes": ["Our DFT code projects the states on free atoms' orbitals, made orthogonal by Löwdin's method, and our own script averages over energy, so counts and shares are approximate.", "A shell's centre is the mean energy of the middle 80% of its filled states, over all its element's atoms, and its marks are the means around their 10% and 90% points. Its count includes its share of the bonds, so a formally empty shell has one too.", "What a shell has below the lowest energy that is counted, as in the 2s bands of N, O and F, is left out, so its count can be short.", "Energies are from the Fermi level, and states are counted down to −12 eV, or −17 for Sn 5s. A shell may have gaps between its marks, so its centre is a mean and needn't be a level. Weight in a distant band can pull a mark far out, and the centre too.", "Densities of states are of both spins, and are converged to about 5%, except beside narrow peaks and in dips. Those at the Fermi level are averaged over about 0.1 eV, so beside a steep edge they take in its tail.", "The rest of the states lies in shells that aren't named, such as most elements' outer s, or in no orbital, as between the atoms. Most metals' empty p shells aren't projected on, so their neighbours' counts and shares take in part of that weight.", "These states are calculated without spin–orbit coupling, which would split Sn 5p.", "The remaining notes are on the crystal's structure and ground state.", "r²SCAN can give a metal moments that are too large, or that the real one lacks, and can choose the wrong order."], "caution": "The crystal's structure or ground state is in some doubt; see the notes after the results.", "structure": {"cell": {"a": 3.156, "c": 13.185}, "sites": [["Ti", "1a", 0, 0, 0], ["Ti", "1a", 0, 0, 0.3503], ["Ti", "1b", "1/3", "2/3", 0.5086], ["V", "1b", "1/3", "2/3", 0.8524], ["Sn", "1a", 0, 0, 0.6843], ["Sn", "1b", "1/3", "2/3", 0.1758], ["N", "1c", "2/3", "1/3", 0.4297], ["N", "1c", "2/3", "1/3", 0.923]], "relaxed_in": "r²SCAN", "starting_structure": "a calculated one, made by putting other elements into a structure from the Materials Project or the Crystallography Open Database and relaxing it with the learned potential PET-OMat"}, "values": {"filled_shells": {"Ti 3d": {"electrons_per_atom": 2.8, "centre_eV": -2.69, "lower_mark_eV": -6.3, "upper_mark_eV": -0.3}, "V 3d": {"electrons_per_atom": 3.8, "centre_eV": -2.33, "lower_mark_eV": -6.2, "upper_mark_eV": -0.4}, "Sn 5s": {"electrons_per_atom": 1.4, "centre_eV": -7.95, "lower_mark_eV": -11.0, "upper_mark_eV": -3.5}, "Sn 5p": {"electrons_per_atom": 2.9, "centre_eV": -3.77, "lower_mark_eV": -8.4, "upper_mark_eV": -1.4}, "N 2p": {"electrons_per_atom": 4.1, "centre_eV": -5.79, "lower_mark_eV": -6.8, "upper_mark_eV": -4.7}}, "states_at_the_fermi_level_per_eV_per_atom": 0.58, "mean_states_per_eV_per_atom_in_ranges_from_the_fermi_level": {"−1.5 to 0 eV": 0.44, "−0.3 to 0 eV": 0.56, "0 to 0.3 eV": 0.58, "0 to 1.5 eV": 0.77}, "shares_at_the_fermi_level_percent": {"Ti 3d": 61, "V 3d": 22, "Sn 5p": 9, "N 2p": 3, "Sn 5s": 1, "the rest": 3}, "states_at_the_fermi_level_per_eV_per_atom_of_its_element": {"Ti 3d": 0.95, "V 3d": 1.04, "Sn 5s": 0.031, "Sn 5p": 0.2, "N 2p": 0.067}}, "ground_state": {"method": "r²SCAN", "program": "our DFT code", "energy_above_hull_meV_per_atom": 67, "magnetic_order": "antiferromagnetic"}, "notes_on_the_results": {"notes": ["Within 1.5 eV of the Fermi level the density of states, per eV and atom and averaged over about 0.1 eV, is highest (1.01) at +0.80 eV. Within 1.5 eV of the Fermi level it is lowest (0.28) at −1.30 eV.", "The remaining notes are on the crystal's structure and ground state.", "In its magnetic order, a distortion shifts atoms by up to 0.02 Å, which is averaged out in the structure that is given."]}, "run_times": {"this_property": ["Our DFT code, r²SCAN single point with density of states (32 atoms, 126 k-points, 660-point k-mesh for the density of states, spin-polarised): 16 min on 16 vCPUs (AMD EPYC)."]}}